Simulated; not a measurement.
{"formula": "CsHg2(NO3)2", "space_group": "P-1", "property": "relaxed structure and formation energy", "method": {"name": "r²SCAN", "program": "dft", "known_error": "On oxides and halides in our tests, it missed measured formation enthalpies by 0.07 eV per atom and volumes by 1% on average. Its competing phases and elements may have used any of our builds. Put on one zero, their energies agreed within 0.13 meV per atom in nine of ten, but about one magnetic run in fifty ended in another state."}, "notes": ["DFT took every step of the relaxation. No distortion of lower symmetry was looked for, except any that an order of spins or orbitals brings, so the crystal may be unstable against one.", "The values with spin–orbit coupling rest on a further run, with no atom moved. All the others leave it out.", "The hull is built from a list of measured and predicted phases of these elements, in the same method. Most of those were relaxed by a learned potential and then loosely by DFT, which in a few left the potential's cell as it was.", "The states at the Fermi level are averaged over about 0.1 eV.", "A label such as O1 counts that element's sites, in the structure's order.", "The formation energy is relative to bcc Cs, solid Hg, N₂ molecules and O₂ molecules.", "Our list of phases has no other structure of this formula, so none was compared."], "caution": "Some of these results are doubtful; see the notes after them.", "structure": {"cell": {"a": 5.224, "b": 5.221, "c": 8.751, "alpha": 96.73, "beta": 95.89, "gamma": 106.9}, "sites": [["Cs", "1a", 0, 0, 0], ["Hg", "2i", 0.2724, 0.0727, 0.5165], ["N", "2i", 0.3715, 0.6317, 0.7649], ["O", "2i", 0.1701, 0.4699, 0.8022], ["O", "2i", 0.431, 0.8814, 0.8098], ["O", "2i", 0.5207, 0.5465, 0.6794]], "relaxed_in": "r²SCAN", "before_relaxation": {"source": "a calculated one from the Alexandria database", "space_group": "P-1", "cell": {"a": 5.294, "b": 5.61, "c": 8.667, "alpha": 94.08, "beta": 106.29, "gamma": 105.26}, "sites": [["Cs", "1a", 0, 0, 0], ["Hg", "2i", 0.2857, 0.0735, 0.5322], ["N", "2i", 0.3314, 0.5839, 0.7689], ["O", "2i", 0.1543, 0.4108, 0.7987], ["O", "2i", 0.3608, 0.8119, 0.8172], ["O", "2i", 0.4867, 0.5343, 0.6889]]}}, "values": {"formation_energy_eV_per_atom": -0.609, "energy_above_hull_meV_per_atom": 76, "cohesive_energy_eV_per_atom": 3.18, "band_gap_eV": 0.0, "states_at_fermi_level_per_eV_per_atom": 0.04, "unenhanced_sommerfeld_coefficient_mJ_per_K2_per_mol_of_atoms": 0.09, "density_g_per_cm3": 4.87, "volume_Å3_per_atom": 20.41, "magnetic_order": "none", "formation_energy_with_spin_orbit_eV_per_atom": -0.603, "band_gap_with_spin_orbit_eV": 0.0, "states_at_fermi_level_with_spin_orbit_per_eV_per_atom": 0.04, "dimensions_of_bonding": 3, "is_polar": false, "nearest_neighbours_Å": {"N–O": 1.24, "Hg–O": 2.6, "Cs–O": 3.09}, "neighbours": {"Cs": "10 O at 3.09 to 3.65 Å", "Hg": "3 O (1 at 2.60, 1 at 2.83 and 1 at 2.99 Å) and 2 Hg at 2.70 and 2.73 Å [HgO₃, with angles of 69, 83 and 141°; 1 more O at 3.25 Å]", "N": "3 O (1 at 1.24, 1 at 1.25 and 1 at 1.27 Å)", "O1": "1 N at 1.24 Å and 2 Cs at 3.14 and 3.47 Å", "O2": "1 N at 1.25 Å, 1 Hg at 2.99 Å and 2 Cs at 3.09 and 3.11 Å", "O3": "1 N at 1.27 Å, 2 Hg at 2.60 and 2.83 Å and 1 Cs at 3.65 Å"}, "shortest_distances_of_other_pairs_Å": {"Hg–N": 3.3, "Cs–N": 3.57}, "lowest_mixture_of_other_formulas": [{"formula": "CsNO3", "space_group": "P3_1", "share_of_atoms": 0.455, "formation_energy_eV_per_atom": -1.072}, {"formula": "Hg2O(NO3)", "space_group": "P2_1/c", "share_of_atoms": 0.318, "formation_energy_eV_per_atom": -0.387, "structure_is_from": "the Materials Project"}, {"formula": "HgO", "space_group": "Pnma", "share_of_atoms": 0.182, "formation_energy_eV_per_atom": -0.403, "structure_is_from": "the Materials Project"}, {"formula": "N2", "space_group": "Pa-3", "share_of_atoms": 0.045, "formation_energy_eV_per_atom": -0.016, "structure_is_from": "the Materials Project"}], "energy_above_that_mixture_meV_per_atom": 76, "lower_form_from_a_second_start": {"space_group": "P-1", "cell": {"a": 5.197, "b": 4.964, "c": 8.268, "alpha": 94.89, "beta": 110, "gamma": 93.49}, "sites": [["Cs", "1a", 0, 0, 0], ["Hg", "2i", 0.2541, -0.0843, 0.5183], ["N", "2i", 0.3577, 0.4542, 0.78], ["O", "2i", 0.1174, 0.5163, 0.7505], ["O", "2i", 0.4382, 1.2545, 0.8592], ["O", "2i", 0.5186, 0.5877, 0.7249]]}}, "notes_on_the_results": {"notes": ["The crystal's relaxation moved far from the starting structure.", "Through its 3 O, Hg shares an edge with 1 Hg, and corners with 3 N. Through its 3 O, N shares corners with 3 Hg. That count leaves out Cs.", "Started from a learned potential's guess instead, DFT relaxes the crystal into another form, with space group P-1 and 18.07 Å³ per atom, which is 7 meV per atom lower, and which the energy above the hull doesn't count.", "Neighbours in that form: Cs has 10 O at 3.14 to 3.57 Å [2 more O at 4.25 Å]. Hg has 4 O (1 at 2.57 and 3 at 2.97 to 3.09 Å) and 2 Hg at 2.74 and 2.76 Å [HgO₄, all to one side, with angles of 44 to 153°; 3 more O at 3.58 to 3.65 Å]. N has 3 O (2 at 1.25 and 1 at 1.26 Å). O1 has 1 N at 1.25 Å, 2 Hg at 3.00 and 3.09 Å and 2 Cs at 3.25 and 3.57 Å. O2 has 1 N at 1.25 Å, 1 Hg at 2.97 Å and 2 Cs at 3.14 Å. O3 has 1 N at 1.26 Å, 1 Hg at 2.57 Å (N–O–Hg 110°) and 1 Cs at 3.21 Å. The shortest Hg–N distance is 3.19 Å and Cs–N 3.79 Å.", "The other values and the later notes are of the crystal, and not of that form.", "No lower state came from starting with parallel spins."]}, "run_times": {"relaxation_and_ground_state": ["The learned potential PET-MAD, first guess at the structure, which DFT may not use (11 atoms): 18 s on 4 vCPUs (AMD EPYC).", "r²SCAN single point, 4 runs (11 atoms): from 17 s (90 k-points, light settings) to 24 s (48 k-points, spin-polarised) on 4 vCPUs (Intel Xeon), summing to 83 s.", "r²SCAN single point, 5 runs (11 atoms): from 8 s to 16 s (both of those: 90 k-points, spin-polarised, light settings) on 16 vCPUs, summing to 52 s.", "r²SCAN relaxation, 5 runs (11 atoms): from 8 s (80 k-points, 2 steps) to 66 s (196 k-points, 11 steps) on 16 vCPUs, summing to 2.7 min.", "r²SCAN single point with band energies (11 atoms, 224 k-points, bands at 544 k-points): 15 s on 16 vCPUs (AMD EPYC).", "r²SCAN single point with density of states (11 atoms, 90 k-points, 720-point k-mesh for the density of states): 12 s on 16 vCPUs (Intel Xeon).", "r²SCAN+SOC single point with density of states (11 atoms, 90 k-points, 720-point k-mesh for the density of states): 54 s on 16 vCPUs (AMD EPYC).", "Together these used 85 vCPU-minutes."]}}